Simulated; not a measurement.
{"formula": "NaNpPo2", "space_group": "R-3m", "property": "electric field gradients and quadrupole couplings", "method": {"name": "r²SCAN+rVV10", "program": "dft", "known_error": "In our tests on 74 crystals, none a known magnet or with a U, 83 quadrupole couplings lay typically 10% from the measured ones, but small ones can be far off, and in four salts with nearly degenerate d orbitals Fe's Mössbauer splittings were mostly 1.6 to 3 times too large."}, "notes": ["The gradients are for atoms at rest. Vzz is the tensor's principal value of largest size. A coupling is the size of eQVzz/h, for the isotope's tabulated quadrupole moment Q (Stone, IAEA, INDC(NDS)-0833, 2021).", "Spin–orbit coupling is left out, which can move the gradients at and beside Np and Po. In our tests it moved some heavy elements' by next to nothing, and Bi's in Bi₂Se₃ by over half.", "We haven't compared a gradient at Po with measurement, so the known error doesn't cover it.", "The gradients are those of the magnetic state, whose order, uneven filling of the orbitals or slight distortion can give a site a gradient or an asymmetry that the structure's symmetry forbids. Where it makes a site's atoms differ, the largest is given. An NQR line leaves out the hyperfine field of that order, which would split it.", "The remaining notes are on the crystal's structure and ground state.", "Three compounds that might be among its lowest competing phases, Np₅Po₃ (structure by analogy, space group P6_3/mcm, with 16 atoms in its primitive cell), Np₃Po₄ (structure by analogy, space group I-43d, with 14 atoms in its primitive cell) and Np₂Po₃ (structure by analogy, space group I-42d, with 40 atoms in its primitive cell), went uncalculated, so the energy above the hull may be too low.", "Nearly all the compounds of Po from which the hull is built are copies of like elements' compounds, so a missing competing phase is likelier than usual.", "A partly filled 5f shell has several states in r²SCAN, and a calculation can end in one that is up to 0.1 eV per atom above the lowest, with another gap and another ranking of the magnetic orders.", "The ground state's moments on neptunium are the spins alone, without the orbital moments that spin–orbit coupling brings. The real moments on neptunium, and their order, may be quite different, or they may vanish.", "The ground state leaves out spin–orbit coupling, which may narrow or close its gap.", "Without spin–orbit coupling, the gap in r²SCAN+rVV10 of a compound of Pb, Bi or Po can be far wider than the real one, as it is in PbTe and Bi₂Te₃.", "r²SCAN+rVV10 can choose the wrong magnetic order, or give one to a crystal that really has none."], "caution": "The crystal's structure or ground state is in some doubt; see the notes after the results.", "structure": {"cell": {"a": 4.631, "c": 22.58}, "sites": [["Na", "3a", 0, 0, 0], ["Np", "3b", 0, 0, 0.5], ["Po", "6c", 0, 0, 0.2479]], "relaxed_in": "r²SCAN+rVV10", "starting_structure": "a guess, made by putting other elements into another crystal's structure, with its cell estimated from like compounds, by learned potentials and a fit to DFT's volumes"}, "values": {"sites": {"Na": {"Vzz_1e21_V_per_m2": -0.028, "asymmetry": 0.0, "Vzz_axis": "along c", "isotope": "23Na", "quadrupole_coupling_size_MHz": 0.07, "highest_NQR_line_MHz": 0.035}, "Np": {"Vzz_1e21_V_per_m2": null}, "Po": {"Vzz_1e21_V_per_m2": 3.53, "asymmetry": 0.0}}}, "ground_state": {"method": "r²SCAN+rVV10", "program": "dft", "energy_above_hull_meV_per_atom": 0, "magnetic_order": "ferromagnetic", "kind_of_order_is_decided_in_this_method": false}, "notes_on_the_results": {"notes": ["In 10²¹ V/m², Vzz comes out as +4.22 (asymmetry 0.00) at Np. That isn't given as a value, since the f shell may be partly filled, and this calculation can't be relied on for which of its orbitals are filled.", "The remaining notes are on the crystal's structure and ground state.", "The magnetic order is undecided, since the lowest states are too close to rank with confidence.", "The gap depends on the order: in r²SCAN+rVV10 and on the same k-points, another state, with opposed spins and no net moment, has a gap that is 0.39 eV wider."]}, "run_times": {"this_property": ["r²SCAN+rVV10 single point with electric field gradients (4 atoms, 2,048 k-points, spin-polarised): 43 s on 16 vCPUs (Intel Xeon)."]}}